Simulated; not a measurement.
{"formula": "Ca2Ag3AuGa4", "space_group": "P-4m2", "property": "plasma frequency and Fermi velocity", "method": {"name": "r²SCAN", "program": "The DFT code and BoltzTraP2 26.3.1", "known_error": "In our tests on 28 metals, its plasma frequencies missed the measured ones by 13% in the median and were mostly too high, most of all in the magnets Fe and FeSn, at 1.7 and 2.6 times the measured."}, "notes": ["BoltzTraP2 interpolated the bands from 1632 irreducible k-points. The sums over the Fermi surface are at 300 K, without spin–orbit coupling. The plasma frequency is Drude's, unscreened. All electrons are taken to have one mean free path λ, which isn't calculated. Correlations that make electrons heavier are left out."], "structure": {"cell": {"a": 4.309, "c": 11.016}, "sites": [["Ca", "2g", 0, 0.5, 0.2485], ["Ag", "1a", 0, 0, 0], ["Ag", "2g", 0, 0.5, 0.6384], ["Au", "1b", 0.5, 0.5, 0], ["Ga", "1c", 0.5, 0.5, 0.5], ["Ga", "1d", 0, 0, 0.5], ["Ga", "2g", 0, 0.5, 0.8681]], "relaxed_in": "r²SCAN", "starting_structure": "a calculated one from the Alexandria database"}, "values": {"plasma_frequency_eV": 5.79, "rms_fermi_velocity_1e5_m_per_s": 7.82, "resistivity_times_mean_free_path_1e-16_ohm_m2": 12.0, "lowest_plasma_frequency_eV": 4.14, "highest_plasma_frequency_eV": 6.46, "resistivity_times_mean_free_path_along_best_axis_1e-16_ohm_m2": 9.61, "resistivity_times_mean_free_path_along_worst_axis_1e-16_ohm_m2": 23.5}, "ground_state": {"method": "r²SCAN", "program": "dft", "energy_above_hull_meV_per_atom": 85, "magnetic_order": "none"}, "notes_on_the_results": {"notes": ["The plasma frequency is 6.46 eV in the ab plane and 4.14 along c, with a root mean square of 5.79. On their own k-mesh, these sums have 0.43 states per eV and atom at the Fermi level.", "The resistivity times λ is 9.61 × 10⁻¹⁶ Ω m² in the ab plane and 23.5 along c, with a harmonic mean of 12.0."]}, "run_times": {"this_property": ["r²SCAN single point with band energies (10 atoms, 256 k-points, bands at 50 k-points): 45 s on 4 vCPUs (Intel Xeon).", "r²SCAN single point with band energies, 9 runs (10 atoms, 256 k-points): from 8 s (bands at 105 k-points) to 73 s (bands at 816 k-points) on 16 vCPUs, summing to 6.2 min.", "BoltzTraP2, band interpolation and Boltzmann transport, 5 runs (10 atoms): from 7 s (7 bands, 50 irreducible k-points) to 28 s (8 bands, 1,632 irreducible k-points) on 4 vCPUs (Intel Xeon), summing to 71 s.", "Together these used 1.8 vCPU-hours."]}}